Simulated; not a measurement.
{"material": "amorphous InPrO₃ on GaN", "family": "amorphous insulators on GaN and silicon carbide", "design": {"channel": "GaN", "host": "In", "guest": "Pr", "share": 0.5, "nitrogen": 0}, "what": "one periodic stack of amorphous InPrO₃ and GaN(0001), with two interfaces", "formula": "Ga120In22Pr22H18N120O75", "method": "Quenched from the melt with the learned potential PET-MAD, and partly relaxed in r²SCAN (our DFT code) with the channel's inner planes held. The barriers use this stack's line-up, HSE06 edges for the channel, and dielectric-dependent PBE0 edges for the vibrating glass. The channel is two mirrored halves, whose backs are capped with hydrogen and face each other across a gap.", "check_against_measurements": {"summary": "Barriers for holes were compared with 18 photoemission values from three groups, mostly of simple oxides on GaN. A change of insulator within one group's values was 0.63 eV off, against 1.03 eV for predicting no change, but among the metal oxides alone it was hardly better than predicting no change. Barriers for electrons failed the same check (1.6 eV off, no better than no change), and oxynitrides, the interface's own dipole and the other properties are unchecked.", "properties": {"barrier for holes": {"bar": "missed, with an error in a change of 0.63 eV, where 0.5 was allowed and predicting no change gives 1.03", "least_change_taken_as_resolved": "0.65 eV"}}, "failed": {"barrier for electrons": "an error in a change of 1.63 eV, against a bar of 0.50 and 1.60 for predicting no change"}}, "known_limit": "Against 12 measured cases on GaN and SiC, ten of this method's conduction edges were within about 0.8 eV, as often high as low. MgO's was about 3 eV too low, and that of an oxide of Al and Ti 1.5 eV too high. So a change in the barrier for electrons between insulators was no better than predicting none. Where our DFT code holds a lanthanide's 4f shell in the core, it uses pslibrary's PAW files with an added f projector. That projector was set by agreement with VASP, so a repeat in VASP isn't wholly independent.", "caveats": ["The learned potential treated Pr as La. DFT has Pr with its 4f shell in the core, so the edges leave out any 4f levels.", "By our own rule, a cell is partly crystallised if its cations' strongest Bragg peak is over half a perfect crystal's. Glassy ones have 0.15 to 0.4 of it, and some lie between.", "The hybrid's gaps of these glasses can miss those of real films by about 2 eV either way. Silica's is 9.9 eV against a measured 8.9 (Afanas'ev and Stesmans, 2000), and MgO's barriers on GaN are 2.3 eV for holes and 0.1 for electrons, against a measured 1.2 and 2.8 (Supardan and colleagues, 2019)."], "quench_ps": 13.8, "partly_crystallised": false, "strongest_bragg_peak_of_the_cations": 0.45, "barriers_ev": {"electrons": -0.903, "holes": 1.579}, "r2scan_gap_at_one_k_point_ev": 1.641, "largest_force_left_ev_angstrom": 0.265, "structure_from_learned_potential": {"lattice_angstrom": [[9.567, 5.524, 0.0], [-9.567, 5.524, 0.0], [0.0, 0.0, 47.846]], "sites_fractional": [["Ga", 0.9963, 0.5012, 0.585], ["Ga", 0.1658, 0.8286, 0.5872], ["Ga", 0.0029, 0.9946, 0.5877], ["Ga", 0.1608, 0.3256, 0.5858], ["Ga", 0.3265, 0.6566, 0.5888], ["Ga", 0.3319, 0.1668, 0.5855], ["Ga", 0.5044, 0.4986, 0.5879], ["Ga", 0.6647, 0.8352, 0.5881], ["Ga", 0.494, 0.995, 0.5872], ["Ga", 0.6659, 0.3304, 0.5859], ["Ga", 0.8305, 0.6619, 0.5859], ["Ga", 0.8358, 0.1684, 0.5858], ["N", 0.1674, 0.6648, 0.5728], ["N", 0.33, 0.9977, 0.5734], ["N", 0.1633, 0.1619, 0.5722], ["N", 0.3338, 0.4936, 0.5744], ["N", 0.4942, 0.8273, 0.5743], ["N", 0.501, 0.3332, 0.5729], ["N", 0.6649, 0.6676, 0.5739], ["N", 0.8351, 0.999, 0.5741], ["N", 0.6641, 0.1612, 0.5734], ["N", 0.8282, 0.4962, 0.5718], ["N", 0.999, 0.8275, 0.5732], ["N", 0.9998, 0.3349, 0.5725], ["Ga", 0.1675, 0.667, 0.5323], ["Ga", 0.3328, 0.9994, 0.5325], ["Ga", 0.1658, 0.1657, 0.532], ["Ga", 0.3338, 0.4995, 0.533], ["Ga", 0.499, 0.8322, 0.5331], ["Ga", 0.5003, 0.3339, 0.5322], ["Ga", 0.6661, 0.6669, 0.5327], ["Ga", 0.8338, 0.9995, 0.5329], ["Ga", 0.6661, 0.1657, 0.5324], ["Ga", 0.8326, 0.4996, 0.5317], ["Ga", 0.0003, 0.8328, 0.5325], ["Ga", 0.0001, 0.3336, 0.5319], ["N", 0.0, 0.5, 0.5188], ["N", 0.1667, 0.8333, 0.5188], ["N", 0.0, 0.0, 0.5188], ["N", 0.1667, 0.3333, 0.5188], ["N", 0.3333, 0.6667, 0.5188], ["N", 0.3333, 0.1667, 0.5188], ["N", 0.5, 0.5, 0.5188], ["N", 0.6667, 0.8333, 0.5188], ["N", 0.5, 0.0, 0.5188], ["N", 0.6667, 0.3333, 0.5188], ["N", 0.8333, 0.6667, 0.5188], ["N", 0.8333, 0.1667, 0.5188], ["Ga", 0.0, 0.5, 0.4778], ["Ga", 0.1667, 0.8333, 0.4778], ["Ga", 0.0, 0.0, 0.4778], ["Ga", 0.1667, 0.3333, 0.4778], ["Ga", 0.3333, 0.6667, 0.4778], ["Ga", 0.3333, 0.1667, 0.4778], ["Ga", 0.5, 0.5, 0.4778], ["Ga", 0.6667, 0.8333, 0.4778], ["Ga", 0.5, 0.0, 0.4778], ["Ga", 0.6667, 0.3333, 0.4778], ["Ga", 0.8333, 0.6667, 0.4778], ["Ga", 0.8333, 0.1667, 0.4778], ["N", 0.1667, 0.6667, 0.4645], ["N", 0.3333, 1.0, 0.4645], ["N", 0.1667, 0.1667, 0.4645], ["N", 0.3333, 0.5, 0.4645], ["N", 0.5, 0.8333, 0.4645], ["N", 0.5, 0.3333, 0.4645], ["N", 0.6667, 0.6667, 0.4645], ["N", 0.8333, 1.0, 0.4645], ["N", 0.6667, 0.1667, 0.4645], ["N", 0.8333, 0.5, 0.4645], ["N", 0.0, 0.8333, 0.4645], ["N", 1.0, 0.3333, 0.4645], ["Ga", 0.1667, 0.6667, 0.4236], ["Ga", 0.3333, 1.0, 0.4236], ["Ga", 0.1667, 0.1667, 0.4236], ["Ga", 0.3333, 0.5, 0.4236], ["Ga", 0.5, 0.8333, 0.4236], ["Ga", 0.5, 0.3333, 0.4236], ["Ga", 0.6667, 0.6667, 0.4236], ["Ga", 0.8333, 1.0, 0.4236], ["Ga", 0.6667, 0.1667, 0.4236], ["Ga", 0.8333, 0.5, 0.4236], ["Ga", 0.0, 0.8333, 0.4236], ["Ga", 1.0, 0.3333, 0.4236], ["N", 0.0, 0.5, 0.4102], ["N", 0.1667, 0.8333, 0.4102], ["N", 0.0, 0.0, 0.4102], ["N", 0.1667, 0.3333, 0.4102], ["N", 0.3333, 0.6667, 0.4102], ["N", 0.3333, 0.1667, 0.4102], ["N", 0.5, 0.5, 0.4102], ["N", 0.6667, 0.8333, 0.4102], ["N", 0.5, 0.0, 0.4102], ["N", 0.6667, 0.3333, 0.4102], ["N", 0.8333, 0.6667, 0.4102], ["N", 0.8333, 0.1667, 0.4102], ["Ga", 0.0, 0.5, 0.3693], ["Ga", 0.1667, 0.8333, 0.3693], ["Ga", 0.0, 0.0, 0.3693], ["Ga", 0.1667, 0.3333, 0.3693], ["Ga", 0.3333, 0.6667, 0.3693], ["Ga", 0.3333, 0.1667, 0.3693], ["Ga", 0.5, 0.5, 0.3693], ["Ga", 0.6667, 0.8333, 0.3693], ["Ga", 0.5, 0.0, 0.3693], ["Ga", 0.6667, 0.3333, 0.3693], ["Ga", 0.8333, 0.6667, 0.3693], ["Ga", 0.8333, 0.1667, 0.3693], ["N", 0.1667, 0.6667, 0.3559], ["N", 0.3333, 1.0, 0.3559], ["N", 0.1667, 0.1667, 0.3559], ["N", 0.3333, 0.5, 0.3559], ["N", 0.5, 0.8333, 0.3559], ["N", 0.5, 0.3333, 0.3559], ["N", 0.6667, 0.6667, 0.3559], ["N", 0.8333, 1.0, 0.3559], ["N", 0.6667, 0.1667, 0.3559], ["N", 0.8333, 0.5, 0.3559], ["N", 0.0, 0.8333, 0.3559], ["N", 1.0, 0.3333, 0.3559], ["H", 0.3333, 1.0, 0.3346], ["H", 0.1667, 0.1667, 0.3346], ["H", 0.3333, 0.5, 0.3346], ["H", 0.5, 0.8333, 0.3346], ["H", 0.6667, 0.6667, 0.3346], ["H", 0.6667, 0.1667, 0.3346], ["H", 0.8333, 0.5, 0.3346], ["H", 0.0, 0.8333, 0.3346], ["H", 1.0, 0.3333, 0.3346], ["Ga", 0.9986, 0.5084, 0.0003], ["Ga", 0.1723, 0.8357, 0.9973], ["Ga", 0.9966, 0.0005, 0.9982], ["Ga", 0.1725, 0.3307, 0.999], ["Ga", 0.3259, 0.6593, 0.0007], ["Ga", 0.3317, 0.166, 0.9976], ["Ga", 0.5015, 0.5005, 0.0076], ["Ga", 0.6592, 0.8298, 0.9984], ["Ga", 0.5086, 0.0045, 0.0004], ["Ga", 0.6686, 0.3365, 0.0012], ["Ga", 0.8347, 0.6686, 0.9966], ["Ga", 0.842, 0.1817, 0.9996], ["N", 0.1663, 0.6708, 0.0139], ["N", 0.3386, 0.0042, 0.0122], ["N", 0.1657, 0.1623, 0.0128], ["N", 0.334, 0.4976, 0.0146], ["N", 0.4953, 0.8301, 0.013], ["N", 0.4972, 0.331, 0.0136], ["N", 0.6692, 0.6692, 0.0128], ["N", 0.8283, 0.0017, 0.0116], ["N", 0.6722, 0.1724, 0.0141], ["N", 0.8308, 0.5047, 0.0138], ["N", 0.001, 0.834, 0.0113], ["N", 0.0111, 0.344, 0.0131], ["Ga", 0.1663, 0.6679, 0.0542], ["Ga", 0.3335, 0.0, 0.0533], ["Ga", 0.1665, 0.1656, 0.0537], ["Ga", 0.3314, 0.4995, 0.0553], ["Ga", 0.4995, 0.833, 0.0539], ["Ga", 0.4991, 0.3306, 0.055], ["Ga", 0.6698, 0.6694, 0.0546], ["Ga", 0.833, 0.0006, 0.0532], ["Ga", 0.6677, 0.167, 0.0545], ["Ga", 0.8335, 0.5014, 0.0542], ["Ga", 0.0007, 0.8334, 0.0528], ["Ga", 0.0017, 0.3351, 0.0539], ["N", 0.0, 0.5, 0.0677], ["N", 0.1667, 0.8333, 0.0677], ["N", 0.0, 0.0, 0.0677], ["N", 0.1667, 0.3333, 0.0677], ["N", 0.3333, 0.6667, 0.0677], ["N", 0.3333, 0.1667, 0.0677], ["N", 0.5, 0.5, 0.0677], ["N", 0.6667, 0.8333, 0.0677], ["N", 0.5, 0.0, 0.0677], ["N", 0.6667, 0.3333, 0.0677], ["N", 0.8333, 0.6667, 0.0677], ["N", 0.8333, 0.1667, 0.0677], ["Ga", 0.0, 0.5, 0.1086], ["Ga", 0.1667, 0.8333, 0.1086], ["Ga", 0.0, 0.0, 0.1086], ["Ga", 0.1667, 0.3333, 0.1086], ["Ga", 0.3333, 0.6667, 0.1086], ["Ga", 0.3333, 0.1667, 0.1086], ["Ga", 0.5, 0.5, 0.1086], ["Ga", 0.6667, 0.8333, 0.1086], ["Ga", 0.5, 0.0, 0.1086], ["Ga", 0.6667, 0.3333, 0.1086], ["Ga", 0.8333, 0.6667, 0.1086], ["Ga", 0.8333, 0.1667, 0.1086], ["N", 0.1667, 0.6667, 0.1219], ["N", 0.3333, 1.0, 0.1219], ["N", 0.1667, 0.1667, 0.1219], ["N", 0.3333, 0.5, 0.1219], ["N", 0.5, 0.8333, 0.1219], ["N", 0.5, 0.3333, 0.1219], ["N", 0.6667, 0.6667, 0.1219], ["N", 0.8333, 1.0, 0.1219], ["N", 0.6667, 0.1667, 0.1219], ["N", 0.8333, 0.5, 0.1219], ["N", 0.0, 0.8333, 0.1219], ["N", 1.0, 0.3333, 0.1219], ["Ga", 0.1667, 0.6667, 0.1628], ["Ga", 0.3333, 1.0, 0.1628], ["Ga", 0.1667, 0.1667, 0.1628], ["Ga", 0.3333, 0.5, 0.1628], ["Ga", 0.5, 0.8333, 0.1628], ["Ga", 0.5, 0.3333, 0.1628], ["Ga", 0.6667, 0.6667, 0.1628], ["Ga", 0.8333, 1.0, 0.1628], ["Ga", 0.6667, 0.1667, 0.1628], ["Ga", 0.8333, 0.5, 0.1628], ["Ga", 0.0, 0.8333, 0.1628], ["Ga", 1.0, 0.3333, 0.1628], ["N", 0.0, 0.5, 0.1762], ["N", 0.1667, 0.8333, 0.1762], ["N", 0.0, 0.0, 0.1762], ["N", 0.1667, 0.3333, 0.1762], ["N", 0.3333, 0.6667, 0.1762], ["N", 0.3333, 0.1667, 0.1762], ["N", 0.5, 0.5, 0.1762], ["N", 0.6667, 0.8333, 0.1762], ["N", 0.5, 0.0, 0.1762], ["N", 0.6667, 0.3333, 0.1762], ["N", 0.8333, 0.6667, 0.1762], ["N", 0.8333, 0.1667, 0.1762], ["Ga", 0.0, 0.5, 0.2171], ["Ga", 0.1667, 0.8333, 0.2171], ["Ga", 0.0, 0.0, 0.2171], ["Ga", 0.1667, 0.3333, 0.2171], ["Ga", 0.3333, 0.6667, 0.2171], ["Ga", 0.3333, 0.1667, 0.2171], ["Ga", 0.5, 0.5, 0.2171], ["Ga", 0.6667, 0.8333, 0.2171], ["Ga", 0.5, 0.0, 0.2171], ["Ga", 0.6667, 0.3333, 0.2171], ["Ga", 0.8333, 0.6667, 0.2171], ["Ga", 0.8333, 0.1667, 0.2171], ["N", 0.1667, 0.6667, 0.2305], ["N", 0.3333, 1.0, 0.2305], ["N", 0.1667, 0.1667, 0.2305], ["N", 0.3333, 0.5, 0.2305], ["N", 0.5, 0.8333, 0.2305], ["N", 0.5, 0.3333, 0.2305], ["N", 0.6667, 0.6667, 0.2305], ["N", 0.8333, 1.0, 0.2305], ["N", 0.6667, 0.1667, 0.2305], ["N", 0.8333, 0.5, 0.2305], ["N", 0.0, 0.8333, 0.2305], ["N", 1.0, 0.3333, 0.2305], ["H", 0.3333, 1.0, 0.2518], ["H", 0.1667, 0.1667, 0.2518], ["H", 0.3333, 0.5, 0.2518], ["H", 0.5, 0.8333, 0.2518], ["H", 0.6667, 0.6667, 0.2518], ["H", 0.6667, 0.1667, 0.2518], ["H", 0.8333, 0.5, 0.2518], ["H", 0.0, 0.8333, 0.2518], ["H", 1.0, 0.3333, 0.2518], ["O", 0.238, 0.2047, 0.7364], ["O", 0.9252, 0.7859, 0.6796], ["O", 0.8625, 0.8157, 0.8165], ["O", 0.4242, 0.0047, 0.9101], ["O", 0.0957, 0.0882, 0.6846], ["O", 0.6598, 0.9987, 0.6747], ["O", 0.0184, 0.5862, 0.6838], ["O", 0.9819, 0.5318, 0.9627], ["O", 0.6546, 0.3418, 0.9632], ["Pr", 0.042, 0.8799, 0.9305], ["In", 0.0529, 0.8481, 0.832], ["O", 0.8146, 0.6449, 0.6243], ["Pr", 0.0172, 0.1285, 0.8769], ["O", 0.2714, 0.9258, 0.8214], ["O", 0.2082, 0.6377, 0.9047], ["In", 0.6159, 0.4507, 0.8788], ["O", 0.6676, 0.3126, 0.6243], ["In", 0.5983, 0.2406, 0.8246], ["Pr", 0.0796, 0.4407, 0.6539], ["O", 0.9836, 0.5161, 0.6227], ["O", 0.8435, 0.4579, 0.7397], ["O", 0.3481, 0.9189, 0.6889], ["In", 0.4331, 0.2825, 0.7159], ["Pr", 0.9524, 0.4176, 0.8148], ["In", 0.6507, 0.3712, 0.7638], ["O", 0.3466, 0.1748, 0.9585], ["O", 0.8653, 0.9113, 0.9053], ["O", 0.4736, 0.6617, 0.7597], ["O", 0.4204, 0.7399, 0.8367], ["Pr", 0.6592, 0.686, 0.9214], ["O", 0.55, 0.0192, 0.9623], ["In", 0.3137, 0.2574, 0.8269], ["O", 0.7181, 0.5442, 0.79], ["Pr", 0.1714, 0.6459, 0.7394], ["Pr", 0.2878, 0.425, 0.7681], ["O", 0.5113, 0.4422, 0.7447], ["O", 0.3322, 0.1846, 0.6234], ["O", 0.6592, 0.2424, 0.6831], ["In", 0.8753, 0.6153, 0.7096], ["O", 0.1975, 0.3228, 0.9612], ["O", 0.2752, 0.4355, 0.6781], ["O", 0.5207, 0.4929, 0.6285], ["In", 0.6667, 0.1429, 0.6448], ["O", 0.6324, 0.8065, 0.9599], ["O", 0.8777, 0.225, 0.962], ["Pr", 0.9998, 0.9579, 0.7267], ["O", 0.4627, 0.2745, 0.8547], ["O", 0.8125, 0.5996, 0.9011], ["O", 0.7263, 0.2684, 0.7901], ["In", 0.5125, 0.163, 0.9408], ["O", 0.4821, 0.9917, 0.6261], ["In", 0.748, 0.2551, 0.8823], ["O", 0.5062, 0.1744, 0.7389], ["O", 0.048, 0.7583, 0.739], ["Pr", 0.6071, 0.6491, 0.8133], ["O", 0.1287, 0.0793, 0.8364], ["Pr", 0.3795, 0.8062, 0.9364], ["Pr", 0.4378, 0.8014, 0.6575], ["In", 0.324, 0.3524, 0.6439], ["O", 0.6642, 0.8476, 0.6267], ["O", 0.7954, 0.7364, 0.7388], ["O", 0.9529, 0.2135, 0.8306], ["O", 0.17, 0.823, 0.6264], ["Pr", 0.9194, 0.0433, 0.7979], ["O", 0.1944, 0.0958, 0.9025], ["In", 0.0256, 0.6065, 0.8824], ["O", 0.1952, 0.8475, 0.9592], ["O", 0.5916, 0.6095, 0.8595], ["O", 0.9168, 0.4185, 0.9048], ["O", 0.3493, 0.4469, 0.8153], ["In", 0.61, 0.3752, 0.6587], ["O", 0.8163, 0.6669, 0.9577], ["In", 0.9073, 0.717, 0.7761], ["O", 0.7667, 0.3946, 0.8497], ["Pr", 0.2955, 0.0194, 0.7738], ["O", 0.0896, 0.8159, 0.8736], ["O", 0.0321, 0.682, 0.8047], ["O", 0.4035, 0.2563, 0.6744], ["Pr", 0.9036, 0.054, 0.6537], ["O", 0.3049, 0.6242, 0.6269], ["In", 0.8088, 0.4829, 0.9373], ["O", 0.1271, 0.418, 0.733], ["In", 0.5409, 0.0492, 0.7058], ["O", 0.4412, 0.2328, 0.7964], ["In", 0.5479, 0.8756, 0.7689], ["O", 0.9761, 0.9967, 0.96], ["O", 0.1377, 0.3006, 0.6244], ["In", 0.588, 0.6393, 0.7257], ["O", 0.6711, 0.898, 0.8027], ["Pr", 0.62, 0.9089, 0.8597], ["O", 0.851, 0.1887, 0.6247], ["O", 0.016, 0.9805, 0.6258], ["In", 0.2482, 0.7191, 0.814], ["In", 0.1479, 0.279, 0.7052], ["O", 0.9565, 0.2444, 0.6867], ["O", 0.3427, 0.8363, 0.77], ["In", 0.2912, 0.2812, 0.9276], ["Pr", 0.7891, 0.0252, 0.9395], ["O", 0.6486, 0.0153, 0.7377], ["O", 0.4668, 0.458, 0.9099], ["O", 0.2913, 0.6145, 0.9639], ["O", 0.7917, 0.1011, 0.8907], ["Pr", 0.854, 0.2448, 0.7289], ["O", 0.5157, 0.7698, 0.898], ["O", 0.1677, 0.3382, 0.8975], ["O", 0.0598, 0.9521, 0.7752], ["O", 0.5425, 0.7113, 0.6907], ["O", 0.6217, 0.3014, 0.907], ["Pr", 0.0927, 0.4335, 0.9387], ["Pr", 0.3297, 0.0285, 0.8725], ["Pr", 0.2289, 0.0119, 0.6559], ["O", 0.12, 0.5643, 0.8477], ["O", 0.1673, 0.543, 0.7844], ["O", 0.9438, 0.1153, 0.7501], ["Pr", 0.3289, 0.5608, 0.874], ["In", 0.9882, 0.6799, 0.6468], ["O", 0.5749, 0.0897, 0.8535], ["Pr", 0.6923, 0.7003, 0.6562], ["O", 0.6659, 0.5186, 0.6913]]}, "structure_after_r2scan": {"lattice_angstrom": [[9.567, 5.524, 0.0], [-9.567, 5.524, 0.0], [0.0, 0.0, 47.846]], "sites_fractional": [["Ga", 0.9971, 0.4968, 0.5859], ["Ga", 0.1671, 0.8287, 0.5871], ["Ga", 0.0015, 0.9942, 0.5883], ["Ga", 0.1627, 0.3259, 0.5869], ["Ga", 0.3272, 0.6561, 0.5893], ["Ga", 0.3303, 0.1635, 0.586], ["Ga", 0.5019, 0.4953, 0.5882], ["Ga", 0.6657, 0.8364, 0.5878], ["Ga", 0.4965, 0.9975, 0.587], ["Ga", 0.6665, 0.3305, 0.5863], ["Ga", 0.8324, 0.6607, 0.5847], ["Ga", 0.8368, 0.1667, 0.5854], ["N", 0.1669, 0.663, 0.5734], ["N", 0.3308, 0.997, 0.5733], ["N", 0.1629, 0.1617, 0.5729], ["N", 0.3339, 0.4936, 0.5747], ["N", 0.4945, 0.8275, 0.5746], ["N", 0.4999, 0.3307, 0.5735], ["N", 0.6642, 0.6658, 0.5744], ["N", 0.8353, 0.9976, 0.5737], ["N", 0.6662, 0.1629, 0.5733], ["N", 0.8309, 0.4941, 0.5719], ["N", 0.0006, 0.8289, 0.5733], ["N", 0.0021, 0.3333, 0.5727], ["Ga", 0.1674, 0.6666, 0.5326], ["Ga", 0.3329, 0.9995, 0.5324], ["Ga", 0.1656, 0.1659, 0.5324], ["Ga", 0.3335, 0.4994, 0.5331], ["Ga", 0.4988, 0.8321, 0.5332], ["Ga", 0.5001, 0.3335, 0.5324], ["Ga", 0.6657, 0.6667, 0.5328], ["Ga", 0.834, 0.9994, 0.5327], ["Ga", 0.6664, 0.1661, 0.5323], ["Ga", 0.8332, 0.499, 0.5316], ["Ga", 0.0008, 0.8336, 0.5324], ["Ga", 0.0007, 0.3337, 0.5321], ["N", 0.0, 0.5, 0.5188], ["N", 0.1667, 0.8333, 0.5188], ["N", 0.0, 0.0, 0.5188], ["N", 0.1667, 0.3333, 0.5188], ["N", 0.3333, 0.6667, 0.5188], ["N", 0.3333, 0.1667, 0.5188], ["N", 0.5, 0.5, 0.5188], ["N", 0.6667, 0.8333, 0.5188], ["N", 0.5, 0.0, 0.5188], ["N", 0.6667, 0.3333, 0.5188], ["N", 0.8333, 0.6667, 0.5188], ["N", 0.8333, 0.1667, 0.5188], ["Ga", 0.0, 0.5, 0.4778], ["Ga", 0.1667, 0.8333, 0.4778], ["Ga", 0.0, 0.0, 0.4778], ["Ga", 0.1667, 0.3333, 0.4778], ["Ga", 0.3333, 0.6667, 0.4778], ["Ga", 0.3333, 0.1667, 0.4778], ["Ga", 0.5, 0.5, 0.4778], ["Ga", 0.6667, 0.8333, 0.4778], ["Ga", 0.5, 0.0, 0.4778], ["Ga", 0.6667, 0.3333, 0.4778], ["Ga", 0.8333, 0.6667, 0.4778], ["Ga", 0.8333, 0.1667, 0.4778], ["N", 0.1667, 0.6667, 0.4645], ["N", 0.3333, 1.0, 0.4645], ["N", 0.1667, 0.1667, 0.4645], ["N", 0.3333, 0.5, 0.4645], ["N", 0.5, 0.8333, 0.4645], ["N", 0.5, 0.3333, 0.4645], ["N", 0.6667, 0.6667, 0.4645], ["N", 0.8333, 1.0, 0.4645], ["N", 0.6667, 0.1667, 0.4645], ["N", 0.8333, 0.5, 0.4645], ["N", 0.0, 0.8333, 0.4645], ["N", 1.0, 0.3333, 0.4645], ["Ga", 0.1667, 0.6667, 0.4236], ["Ga", 0.3333, 1.0, 0.4236], ["Ga", 0.1667, 0.1667, 0.4236], ["Ga", 0.3333, 0.5, 0.4236], ["Ga", 0.5, 0.8333, 0.4236], ["Ga", 0.5, 0.3333, 0.4236], ["Ga", 0.6667, 0.6667, 0.4236], ["Ga", 0.8333, 1.0, 0.4236], ["Ga", 0.6667, 0.1667, 0.4236], ["Ga", 0.8333, 0.5, 0.4236], ["Ga", 0.0, 0.8333, 0.4236], ["Ga", 1.0, 0.3333, 0.4236], ["N", 0.0, 0.5, 0.4102], ["N", 0.1667, 0.8333, 0.4102], ["N", 0.0, 0.0, 0.4102], ["N", 0.1667, 0.3333, 0.4102], ["N", 0.3333, 0.6667, 0.4102], ["N", 0.3333, 0.1667, 0.4102], ["N", 0.5, 0.5, 0.4102], ["N", 0.6667, 0.8333, 0.4102], ["N", 0.5, 0.0, 0.4102], ["N", 0.6667, 0.3333, 0.4102], ["N", 0.8333, 0.6667, 0.4102], ["N", 0.8333, 0.1667, 0.4102], ["Ga", 0.0, 0.5, 0.3693], ["Ga", 0.1667, 0.8333, 0.3693], ["Ga", 0.0, 0.0, 0.3693], ["Ga", 0.1667, 0.3333, 0.3693], ["Ga", 0.3333, 0.6667, 0.3693], ["Ga", 0.3333, 0.1667, 0.3693], ["Ga", 0.5, 0.5, 0.3693], ["Ga", 0.6667, 0.8333, 0.3693], ["Ga", 0.5, 0.0, 0.3693], ["Ga", 0.6667, 0.3333, 0.3693], ["Ga", 0.8333, 0.6667, 0.3693], ["Ga", 0.8333, 0.1667, 0.3693], ["N", 0.1667, 0.6667, 0.3559], ["N", 0.3333, 1.0, 0.3559], ["N", 0.1667, 0.1667, 0.3559], ["N", 0.3333, 0.5, 0.3559], ["N", 0.5, 0.8333, 0.3559], ["N", 0.5, 0.3333, 0.3559], ["N", 0.6667, 0.6667, 0.3559], ["N", 0.8333, 1.0, 0.3559], ["N", 0.6667, 0.1667, 0.3559], ["N", 0.8333, 0.5, 0.3559], ["N", 0.0, 0.8333, 0.3559], ["N", 1.0, 0.3333, 0.3559], ["H", 0.3333, 1.0, 0.3346], ["H", 0.1667, 0.1667, 0.3346], ["H", 0.3333, 0.5, 0.3346], ["H", 0.5, 0.8333, 0.3346], ["H", 0.6667, 0.6667, 0.3346], ["H", 0.6667, 0.1667, 0.3346], ["H", 0.8333, 0.5, 0.3346], ["H", 0.0, 0.8333, 0.3346], ["H", 1.0, 0.3333, 0.3346], ["Ga", 0.9983, 0.5081, 0.0006], ["Ga", 0.1714, 0.8344, 0.9975], ["Ga", 0.9979, 0.0005, 0.9979], ["Ga", 0.1722, 0.3316, 0.9988], ["Ga", 0.326, 0.6606, 0.0006], ["Ga", 0.3301, 0.1661, 0.9972], ["Ga", 0.5013, 0.5015, 0.007], ["Ga", 0.6608, 0.8321, 0.9976], ["Ga", 0.5085, 0.0061, 0.9996], ["Ga", 0.6676, 0.336, 0.0002], ["Ga", 0.8335, 0.6686, 0.9965], ["Ga", 0.8437, 0.1832, 0.9989], ["N", 0.1661, 0.6703, 0.0142], ["N", 0.3388, 0.0053, 0.012], ["N", 0.1659, 0.1638, 0.0127], ["N", 0.3339, 0.4985, 0.0144], ["N", 0.4964, 0.832, 0.0125], ["N", 0.4968, 0.3313, 0.013], ["N", 0.6687, 0.6707, 0.0126], ["N", 0.83, 0.0034, 0.0112], ["N", 0.6731, 0.1731, 0.0135], ["N", 0.8292, 0.5038, 0.0135], ["N", 0.0006, 0.8338, 0.0113], ["N", 0.0111, 0.3443, 0.0132], ["Ga", 0.1663, 0.6677, 0.0542], ["Ga", 0.3337, 0.0004, 0.0531], ["Ga", 0.1665, 0.1659, 0.0535], ["Ga", 0.3313, 0.4995, 0.0551], ["Ga", 0.4997, 0.8334, 0.0536], ["Ga", 0.499, 0.3305, 0.0546], ["Ga", 0.6697, 0.6697, 0.0543], ["Ga", 0.8331, 0.0009, 0.0529], ["Ga", 0.6679, 0.1672, 0.0541], ["Ga", 0.8329, 0.5011, 0.054], ["Ga", 0.0005, 0.8333, 0.0527], ["Ga", 0.0017, 0.335, 0.0538], ["N", 0.0, 0.5, 0.0677], ["N", 0.1667, 0.8333, 0.0677], ["N", 0.0, 0.0, 0.0677], ["N", 0.1667, 0.3333, 0.0677], ["N", 0.3333, 0.6667, 0.0677], ["N", 0.3333, 0.1667, 0.0677], ["N", 0.5, 0.5, 0.0677], ["N", 0.6667, 0.8333, 0.0677], ["N", 0.5, 0.0, 0.0677], ["N", 0.6667, 0.3333, 0.0677], ["N", 0.8333, 0.6667, 0.0677], ["N", 0.8333, 0.1667, 0.0677], ["Ga", 0.0, 0.5, 0.1086], ["Ga", 0.1667, 0.8333, 0.1086], ["Ga", 0.0, 0.0, 0.1086], ["Ga", 0.1667, 0.3333, 0.1086], ["Ga", 0.3333, 0.6667, 0.1086], ["Ga", 0.3333, 0.1667, 0.1086], ["Ga", 0.5, 0.5, 0.1086], ["Ga", 0.6667, 0.8333, 0.1086], ["Ga", 0.5, 0.0, 0.1086], ["Ga", 0.6667, 0.3333, 0.1086], ["Ga", 0.8333, 0.6667, 0.1086], ["Ga", 0.8333, 0.1667, 0.1086], ["N", 0.1667, 0.6667, 0.1219], ["N", 0.3333, 1.0, 0.1219], ["N", 0.1667, 0.1667, 0.1219], ["N", 0.3333, 0.5, 0.1219], ["N", 0.5, 0.8333, 0.1219], ["N", 0.5, 0.3333, 0.1219], ["N", 0.6667, 0.6667, 0.1219], ["N", 0.8333, 1.0, 0.1219], ["N", 0.6667, 0.1667, 0.1219], ["N", 0.8333, 0.5, 0.1219], ["N", 0.0, 0.8333, 0.1219], ["N", 1.0, 0.3333, 0.1219], ["Ga", 0.1667, 0.6667, 0.1628], ["Ga", 0.3333, 1.0, 0.1628], ["Ga", 0.1667, 0.1667, 0.1628], ["Ga", 0.3333, 0.5, 0.1628], ["Ga", 0.5, 0.8333, 0.1628], ["Ga", 0.5, 0.3333, 0.1628], ["Ga", 0.6667, 0.6667, 0.1628], ["Ga", 0.8333, 1.0, 0.1628], ["Ga", 0.6667, 0.1667, 0.1628], ["Ga", 0.8333, 0.5, 0.1628], ["Ga", 0.0, 0.8333, 0.1628], ["Ga", 1.0, 0.3333, 0.1628], ["N", 0.0, 0.5, 0.1762], ["N", 0.1667, 0.8333, 0.1762], ["N", 0.0, 0.0, 0.1762], ["N", 0.1667, 0.3333, 0.1762], ["N", 0.3333, 0.6667, 0.1762], ["N", 0.3333, 0.1667, 0.1762], ["N", 0.5, 0.5, 0.1762], ["N", 0.6667, 0.8333, 0.1762], ["N", 0.5, 0.0, 0.1762], ["N", 0.6667, 0.3333, 0.1762], ["N", 0.8333, 0.6667, 0.1762], ["N", 0.8333, 0.1667, 0.1762], ["Ga", 0.0, 0.5, 0.2171], ["Ga", 0.1667, 0.8333, 0.2171], ["Ga", 0.0, 0.0, 0.2171], ["Ga", 0.1667, 0.3333, 0.2171], ["Ga", 0.3333, 0.6667, 0.2171], ["Ga", 0.3333, 0.1667, 0.2171], ["Ga", 0.5, 0.5, 0.2171], ["Ga", 0.6667, 0.8333, 0.2171], ["Ga", 0.5, 0.0, 0.2171], ["Ga", 0.6667, 0.3333, 0.2171], ["Ga", 0.8333, 0.6667, 0.2171], ["Ga", 0.8333, 0.1667, 0.2171], ["N", 0.1667, 0.6667, 0.2305], ["N", 0.3333, 1.0, 0.2305], ["N", 0.1667, 0.1667, 0.2305], ["N", 0.3333, 0.5, 0.2305], ["N", 0.5, 0.8333, 0.2305], ["N", 0.5, 0.3333, 0.2305], ["N", 0.6667, 0.6667, 0.2305], ["N", 0.8333, 1.0, 0.2305], ["N", 0.6667, 0.1667, 0.2305], ["N", 0.8333, 0.5, 0.2305], ["N", 0.0, 0.8333, 0.2305], ["N", 1.0, 0.3333, 0.2305], ["H", 0.3333, 1.0, 0.2518], ["H", 0.1667, 0.1667, 0.2518], ["H", 0.3333, 0.5, 0.2518], ["H", 0.5, 0.8333, 0.2518], ["H", 0.6667, 0.6667, 0.2518], ["H", 0.6667, 0.1667, 0.2518], ["H", 0.8333, 0.5, 0.2518], ["H", 0.0, 0.8333, 0.2518], ["H", 1.0, 0.3333, 0.2518], ["O", 0.2191, 0.1937, 0.7422], ["O", 0.9291, 0.7809, 0.6759], ["O", 0.8507, 0.868, 0.8305], ["O", 0.3697, 0.9885, 0.9123], ["O", 0.0782, 0.0779, 0.6875], ["O", 0.6597, 0.011, 0.6748], ["O", 0.0325, 0.5921, 0.6847], ["O", 0.9813, 0.5291, 0.9631], ["O", 0.6505, 0.3358, 0.9619], ["Pr", 0.0926, 0.9207, 0.9288], ["In", 0.0378, 0.855, 0.8309], ["O", 0.82, 0.6335, 0.6225], ["Pr", 0.0276, 0.1337, 0.8739], ["O", 0.2616, 0.9197, 0.8201], ["O", 0.2161, 0.6438, 0.9052], ["In", 0.6118, 0.4484, 0.8791], ["O", 0.6685, 0.3185, 0.625], ["In", 0.609, 0.2388, 0.8237], ["Pr", 0.1087, 0.4538, 0.6563], ["O", 0.9911, 0.5001, 0.6243], ["O", 0.8249, 0.4786, 0.741], ["O", 0.3406, 0.8867, 0.6927], ["In", 0.3922, 0.2848, 0.7147], ["Pr", 0.9594, 0.4289, 0.8145], ["In", 0.6226, 0.3707, 0.7638], ["O", 0.3335, 0.1688, 0.9575], ["O", 0.8844, 0.922, 0.9043], ["O", 0.4441, 0.6807, 0.7464], ["O", 0.4353, 0.7477, 0.8371], ["Pr", 0.6821, 0.7001, 0.92], ["O", 0.5479, 0.0224, 0.9612], ["In", 0.3321, 0.2775, 0.8238], ["O", 0.7016, 0.5584, 0.7878], ["Pr", 0.2101, 0.6917, 0.7289], ["Pr", 0.2886, 0.4589, 0.7658], ["O", 0.4927, 0.4491, 0.7429], ["O", 0.3176, 0.1669, 0.6241], ["O", 0.6834, 0.2604, 0.6852], ["In", 0.8739, 0.6212, 0.7073], ["O", 0.2001, 0.3301, 0.9608], ["O", 0.2925, 0.389, 0.6871], ["O", 0.5142, 0.4831, 0.6291], ["In", 0.679, 0.1562, 0.6446], ["O", 0.642, 0.8176, 0.9589], ["O", 0.8866, 0.2293, 0.9615], ["Pr", 0.9849, 0.9494, 0.7288], ["O", 0.4734, 0.2821, 0.8522], ["O", 0.8029, 0.5908, 0.9006], ["O", 0.737, 0.2932, 0.7883], ["In", 0.5015, 0.1589, 0.9392], ["O", 0.4937, 0.0036, 0.6255], ["In", 0.7593, 0.2625, 0.8821], ["O", 0.4822, 0.1823, 0.7365], ["O", 0.0532, 0.7678, 0.7371], ["Pr", 0.6138, 0.6673, 0.815], ["O", 0.1535, 0.0964, 0.8352], ["Pr", 0.3905, 0.812, 0.936], ["Pr", 0.4522, 0.8189, 0.6557], ["In", 0.3241, 0.3325, 0.6467], ["O", 0.6677, 0.853, 0.6268], ["O", 0.7855, 0.7331, 0.7339], ["O", 0.9621, 0.2218, 0.8281], ["O", 0.1689, 0.8212, 0.6264], ["Pr", 0.9079, 0.0475, 0.796], ["O", 0.2104, 0.119, 0.8994], ["In", 0.0366, 0.6172, 0.8822], ["O", 0.1982, 0.8431, 0.9599], ["O", 0.589, 0.6133, 0.8614], ["O", 0.9219, 0.4287, 0.9052], ["O", 0.3709, 0.4662, 0.8111], ["In", 0.6064, 0.3676, 0.6608], ["O", 0.8074, 0.6598, 0.958], ["In", 0.9025, 0.684, 0.7715], ["O", 0.777, 0.3935, 0.8487], ["Pr", 0.2805, 0.0237, 0.7734], ["O", 0.0949, 0.8251, 0.873], ["O", 0.9985, 0.6732, 0.8083], ["O", 0.4053, 0.217, 0.6753], ["Pr", 0.891, 0.0532, 0.656], ["O", 0.3106, 0.6281, 0.6279], ["In", 0.811, 0.486, 0.9377], ["O", 0.1196, 0.44, 0.7311], ["In", 0.5271, 0.0655, 0.7052], ["O", 0.4507, 0.2309, 0.795], ["In", 0.5451, 0.8889, 0.7625], ["O", 0.9871, 0.0002, 0.9596], ["O", 0.1504, 0.3121, 0.6262], ["In", 0.5775, 0.6362, 0.7202], ["O", 0.6678, 0.8916, 0.7944], ["Pr", 0.644, 0.9143, 0.8603], ["O", 0.8538, 0.1829, 0.6239], ["O", 0.0072, 0.9806, 0.6268], ["In", 0.2532, 0.7255, 0.8164], ["In", 0.11, 0.2595, 0.712], ["O", 0.9582, 0.258, 0.6847], ["O", 0.3479, 0.8669, 0.7629], ["In", 0.2963, 0.2959, 0.9267], ["Pr", 0.806, 0.0303, 0.9386], ["O", 0.6525, 0.0524, 0.736], ["O", 0.4745, 0.4705, 0.9104], ["O", 0.2945, 0.6202, 0.9636], ["O", 0.8057, 0.11, 0.8903], ["Pr", 0.8439, 0.2748, 0.7261], ["O", 0.5314, 0.7876, 0.8989], ["O", 0.1711, 0.348, 0.8968], ["O", 0.0253, 0.9261, 0.7786], ["O", 0.5421, 0.7096, 0.6842], ["O", 0.6072, 0.282, 0.9039], ["Pr", 0.0995, 0.4438, 0.9381], ["Pr", 0.335, 0.038, 0.8692], ["Pr", 0.1979, 0.9969, 0.6567], ["O", 0.1307, 0.5714, 0.8483], ["O", 0.1761, 0.5696, 0.7855], ["O", 0.9416, 0.1293, 0.7448], ["Pr", 0.3439, 0.5753, 0.8752], ["In", 0.9892, 0.6654, 0.6456], ["O", 0.5801, 0.0858, 0.8531], ["Pr", 0.6944, 0.6924, 0.6518], ["O", 0.6636, 0.5256, 0.6892]]}, "definitions": "The barrier for holes is the channel's valence edge less the insulator's, and that for electrons is the insulator's conduction edge less the channel's. By our own rule, the glass's valence edge passes over one filled level for every 20 anions, which in oxides usually puts it 0.2 to 0.7 eV under the highest, and with nitrogen can put it further. Its conduction edge passes over up to as many empty levels that are spread over fewer than ten atoms.", "run_times": ["r²SCAN and HSE06 on the channel's crystal in our DFT code (4 atoms): 11 s on 16 vCPUs (Intel Xeon).", "melt, quench and vibrations of the glass with PET-MAD, 6 runs (105 atoms): 906 to 2,257 s each on 4 vCPUs (AMD EPYC, Intel Xeon).", "r²SCAN relaxation of the glass in our DFT code, 6 runs (105 atoms): 140 to 1,167 s each on 16 vCPUs (AMD EPYC, Intel Xeon).", "levels of the glass in our DFT code, once with HSE06 and twice with dielectric-dependent PBE0, 6 runs (105 atoms): 323 to 586 s each on 16 vCPUs (AMD EPYC, Intel Xeon).", "melt and quench of the insulator on the channel with PET-MAD, 10 runs (287 atoms): 722 to 1,549 s each on 16 vCPUs (AMD EPYC, Intel Xeon).", "r²SCAN relaxation of the stack in our DFT code, 10 runs (377 atoms): 422 to 838 s each on 16 vCPUs (AMD EPYC, Intel Xeon)."]}